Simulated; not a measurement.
{"property": "hyperfine couplings of a paramagnetic defect, as ESR and ENDOR would see them", "host": "β-Ga₂O₃", "formula": "Ga2O3", "defect": "In on a site of Ga next to a vacancy of O", "symbol": "In_Ga–v_O", "charge": 1, "spin_S": "1/2", "lies_on": "site 1 of Ga's 2 kinds (4 O at a mean 1.84 Å in the crystal) and site 1 of O's 3 kinds (3 Ga at a mean 1.91 Å in the crystal)", "method": "Every coupling is calculated by DFT, and not measured, in the plane-wave PAW program VASP 6.6.1 (a patched build), with the tensors as in Szász, Hornos, Marsman and Gali (Phys. Rev. B 88, 075202). Each is under its method's name: the screened hybrid HSE06; DD-PBE0, an unscreened hybrid with a share of 1/ε∞ = 0.265 of exact exchange (with ε∞ from r²SCAN in our DFT code); the meta-GGA r²SCAN; or the GGA PBEsol. With less exact exchange a trapped carrier tends to spread further. The cell has 170 sites, on r²SCAN's lattice from our DFT code, with the Γ point alone, a cutoff of 405 eV and the PAW files Ga_d_GW, In_d and O. The starting structure and the spin came from an earlier search over sites, shapes and spins, in r²SCAN and HSE06 in our DFT code. HSE06 relaxed it at that spin, aiming at forces under 0.05 eV/Å. Each method was then made self-consistent at that one structure and spin, from HSE06's orbitals. The contact term includes VASP's perturbative term for the core's polarisation at O, which VASP finds with a GGA's potential in every method. It leaves out the frozen core's polarisation at Ga and In. The calculation is scalar-relativistic, with no spin–orbit coupling, and so has no g shift and no orbital term. It has no vibrations either. Nuclear spins, moments and abundances are from EasySpin's table, after Stone (IAEA INDC(NDS)-0658 and 0650).", "lab_check": "For nuclei other than transition-metal guests' own, the method passed its check against 73 measured couplings of 45 centres: HSE06's median error in a coupling's size was 7%, with 65 within 30%. DD-PBE0's was 7%, r²SCAN's 10% and PBEsol's 19%. HSE06's median error in 16 measured quadrupole couplings' sizes was 8%, and 58 of 71 centres had the point group of their source's model. Signs weren't checked, and many of the measured values were read from abstracts or from others' tables. Another 8 measured centres have no finished calculation.", "known_error": "In tests in HSE06 on a few centres, the largest coupling of the atom with the most spin changed by up to 7% in a cell twice as large (5 centres, in SiC, AlN, Si₃N₄ and HfO₂), by up to 3% with a higher cutoff and finer grids (9 centres), and by under 1% when relaxed further (10). In the first two of those tests, weaker couplings changed by up to 11% and 6%. All of those were at the Γ point. For five more centres in smaller cells of InGaZnO₄, In₂O₃ and ZnO, three of them at a mean-value point, the higher cutoff and finer grids changed none by over 4%. In narrower gaps the spin reaches further, and the errors are larger: for Se⁺ in Si, in PBEsol, 512 sites on a mesh changed the nearest Si's coupling by about 20%, and a weaker one by over a factor of two. Each PAW file was tested on a few small radicals or free ions, against all-electron X2C in PySCF in the same functional, with the coupling's operator by our own code. Each isotope below has VASP's error in a for the worst test with s-like spin, and for the worst with pure p or d spin, whose a comes from polarisation alone, where there was such a test. Those errors are percentages of the all-electron HSE06 value, and a positive one lies on the side away from zero. With p or d spin, much of r²SCAN's and PBEsol's difference from HSE06 in a is this error in the core's treatment, so b and the atoms' spins compare the functionals more fairly. The field gradients weren't tested in that way. Quadrupole couplings of B, Zn, Ga, Ge and In may be somewhat off. Searching 61 defects again, with three times the random moves, found a lower state at 7 of their 183 stable charges (4%).", "definitions": "Couplings are for H = S·A·I, with the state's whole spin S, and include the sign of the isotope's magnetic moment. The isotropic part a is the contact term. The axial part b is half of the dipolar principal value of largest size, so an axial tensor has a + 2b along its axis and a − b across it. At g = 2, 28.0 MHz splits a line by 1 mT. Vzz is the electric field gradient's principal value of largest size, and η is |Vxx − Vyy|/|Vzz|. In the methods other than HSE06, b and Vzz are from the principal values whose axes lie nearest to HSE06's. An atom's spin is the net spin, in electrons, of all the space that is nearer to it than to any other atom, so a vacancy's is shared among its neighbours. The parts by angular momentum are those within its PAW sphere, which misses much of a diffuse orbital and can take in some of a neighbour's. Places are in Å from the defect's middle. They and the axes are in the Cartesian frame of the primitive cell below. A small v is a vacancy.", "notes": ["In the search this charge was never the lowest, at any Fermi level in the gap, so it would be seen only out of equilibrium, as after light or irradiation."], "structure_in_HSE06": {"in_words": "One In lies 0.31 Å from a 4-fold site of Ga, with 3 O at 2.05 to 2.07 Å. A 3-fold site of O is empty, 1.54 Å from the In.", "atoms_as_element_x_y_z_spin": ["In 0.15 0.00 0.76 0.44", "O 1.32 -1.59 1.29 0.06", "O 1.32 1.59 1.31 0.06", "O -1.09 0.00 2.41 0.02", "Ga 0.26 1.68 -2.09 0.07", "Ga 0.26 -1.68 -2.09 0.07", "O 0.40 0.00 -3.23 0.02"]}, "spin_on_all_atoms_by_element": {"HSE06": {"Ga": 0.17, "In": 0.44, "O": 0.39}, "DD-PBE0": {"Ga": 0.17, "In": 0.44, "O": 0.39}, "r²SCAN": {"Ga": 0.17, "In": 0.42, "O": 0.41}, "PBEsol": {"Ga": 0.2, "In": 0.36, "O": 0.45}}, "isotopes": {"¹¹⁵In": {"I": "9/2", "γ/2π_MHz/T": 9.386, "Q_barn": 0.77, "natural_abundance_percent": 95.71, "tests_on_radicals": {"with s-like spin": {"all_electron_a_in_HSE06_MHz": 3007, "VASP's_error_percent": {"HSE06": -3, "r²SCAN": 0, "PBEsol": 1}}, "with pure p spin": {"all_electron_a_in_HSE06_MHz": -489, "VASP's_error_percent": {"HSE06": -3, "r²SCAN": 2, "PBEsol": -2}}, "VASP's_error_in_b_in_HSE06_percent": 0}}, "⁶⁹Ga": {"I": "3/2", "γ/2π_MHz/T": 10.248, "Q_barn": 0.171, "natural_abundance_percent": 60.108, "tests_on_radicals": {"with s-like spin": {"all_electron_a_in_HSE06_MHz": 1783, "VASP's_error_percent": {"HSE06": -1, "r²SCAN": -3, "PBEsol": 0}}, "with pure p spin": {"all_electron_a_in_HSE06_MHz": -310, "VASP's_error_percent": {"HSE06": 22, "r²SCAN": 31, "PBEsol": 5}}, "VASP's_error_in_b_in_HSE06_percent": -2}}, "¹⁷O": {"I": "5/2", "γ/2π_MHz/T": -5.774, "Q_barn": -0.0256, "natural_abundance_percent": 0.038, "tests_on_radicals": {"with s-like spin": {"all_electron_a_in_HSE06_MHz": -275, "VASP's_error_percent": {"HSE06": 3, "r²SCAN": 15, "PBEsol": 6}}, "with pure p spin": {"all_electron_a_in_HSE06_MHz": -58.8, "VASP's_error_percent": {"HSE06": 5, "r²SCAN": 69, "PBEsol": 19}}, "VASP's_error_in_b_in_HSE06_percent": 2}}}, "about_the_shells": "No symmetry was imposed on the runs. The approximate point group has those of the crystal's operations that keep the nearby atoms within 0.07 Å (0.2 Å in a flexible network, if its bonds match), and the main spins and their couplings within 15%, in HSE06 or on a mesh if one was run. Spins and tensors are averaged over it, since the supercell and its k-point often have less symmetry than the defect. Where they split like nuclei by more than that, the group found is too low. A shell is the nuclei of one element that lie about as far from the defect's middle and whose principal values match within about 5% of the largest, by symmetry or by chance. Its values are their mean, and its place, neighbours and axis are those of one of them. Only the defect's own atoms, those with the most spin and the most strongly coupled are given, and none that lies nearly as close to the defect's image in the next cell. The values are for one frozen structure, whose spin can be gathered on fewer atoms than ESR finds. A real centre that hops or tunnels between like distortions shows their average, and one on another of the host's sites may differ.", "approximate_point_group": "Cs", "shells": [{"nucleus": "¹¹⁵In", "count": 1, "role": "the defect's own and the one with the most spin in HSE06", "place_Å": "0.15 0.00 0.76", "neighbours": "3 O at 2.05 to 2.07 Å", "spin_on_each_atom": {"HSE06": 0.439, "DD-PBE0": 0.441, "r²SCAN": 0.418, "PBEsol": 0.359}, "spin_in_its_sphere_in_HSE06": {"s": 0.164, "p": 0.115, "d": 0.001}, "isotropic_a_MHz": {"HSE06": 4599, "DD-PBE0": 4574, "r²SCAN": 4484, "PBEsol": 3998}, "axial_b_MHz": {"HSE06": 120, "DD-PBE0": 121, "r²SCAN": 113, "PBEsol": 96.1}, "principal_values_in_HSE06_MHz": [4839, 4482, 4477], "axis_of_b_in_HSE06": "0.34 0.00 0.94", "quadrupole_coupling_eQVzz/h_MHz": {"HSE06": 86.7, "DD-PBE0": 86.7, "r²SCAN": 85.1, "PBEsol": 98.7}, "η_in_HSE06": 0.04}, {"nucleus": "⁶⁹Ga", "count": 2, "place_Å": "0.26 -1.68 -2.09", "from_the_nearest_atom_with_the_most_spin_Å": 3.31, "neighbours": "5 O at 1.90 to 2.03 Å", "spin_on_each_atom": {"HSE06": 0.068, "DD-PBE0": 0.068, "r²SCAN": 0.063, "PBEsol": 0.06}, "spin_in_its_sphere_in_HSE06": {"s": 0.003, "p": 0.007, "d": 0.006}, "isotropic_a_MHz": {"HSE06": 48.4, "DD-PBE0": 45.9, "r²SCAN": 56.2, "PBEsol": 83.6}, "axial_b_MHz": {"HSE06": 7.92, "DD-PBE0": 7.96, "r²SCAN": 7.7, "PBEsol": 7.01}, "principal_values_in_HSE06_MHz": [64.2, 40.7, 40.2], "axis_of_b_in_HSE06": "-0.16 0.71 0.68", "quadrupole_coupling_eQVzz/h_MHz": {"HSE06": 24.1, "DD-PBE0": 24.3, "r²SCAN": 23.1, "PBEsol": 23.0}, "η_in_HSE06": 0.55}, {"nucleus": "¹⁷O", "count": 2, "place_Å": "1.32 -1.59 1.29", "from_the_nearest_atom_with_the_most_spin_Å": 2.05, "neighbours": "2 Ga at 1.82 to 1.92 Å and 1 In at 2.05 Å", "spin_on_each_atom": {"HSE06": 0.06, "DD-PBE0": 0.06, "r²SCAN": 0.061, "PBEsol": 0.064}, "spin_in_its_sphere_in_HSE06": {"s": 0.004, "p": 0.051}, "isotropic_a_MHz": {"HSE06": -31.5, "DD-PBE0": -31.8, "r²SCAN": -31.5, "PBEsol": -27.6}, "core's_part_of_a_in_HSE06_MHz": 8.12, "axial_b_MHz": {"HSE06": -10.4, "DD-PBE0": -10.4, "r²SCAN": -10.5, "PBEsol": -10.2}, "principal_values_in_HSE06_MHz": [-52.3, -21.4, -20.9], "axis_of_b_in_HSE06": "0.49 -0.54 0.68", "quadrupole_coupling_eQVzz/h_MHz": {"HSE06": 6.58, "DD-PBE0": 6.57, "r²SCAN": 6.41, "PBEsol": 6.49}, "η_in_HSE06": 0.29}, {"nucleus": "⁶⁹Ga", "count": 1, "place_Å": "1.72 -0.01 -4.62", "from_the_nearest_atom_with_the_most_spin_Å": 5.6, "neighbours": "4 O at 1.82 to 1.92 Å", "spin_on_each_atom": {"HSE06": 0.003, "DD-PBE0": 0.003, "r²SCAN": 0.003, "PBEsol": 0.004}, "spin_in_its_sphere_in_HSE06": {"s": 0.001, "p": 0.001}, "isotropic_a_MHz": {"HSE06": 27.2, "DD-PBE0": 26.3, "r²SCAN": 33.6, "PBEsol": 46.0}, "axial_b_MHz": {"HSE06": 0.9, "DD-PBE0": 0.9, "r²SCAN": 0.97, "PBEsol": 0.9}, "principal_values_in_HSE06_MHz": [29.0, 26.5, 26.2], "axis_of_b_in_HSE06": "0.89 0.00 -0.45", "quadrupole_coupling_eQVzz/h_MHz": {"HSE06": 24.1, "DD-PBE0": 24.2, "r²SCAN": 23.4, "PBEsol": 23.3}, "η_in_HSE06": 0.28}, {"nucleus": "¹⁷O", "count": 1, "place_Å": "0.40 0.00 -3.23", "from_the_nearest_atom_with_the_most_spin_Å": 3.99, "neighbours": "4 Ga at 1.92 to 2.08 Å", "spin_on_each_atom": {"HSE06": 0.023, "DD-PBE0": 0.023, "r²SCAN": 0.024, "PBEsol": 0.022}, "spin_in_its_sphere_in_HSE06": {"s": 0.003, "p": 0.014}, "isotropic_a_MHz": {"HSE06": -21.9, "DD-PBE0": -21.8, "r²SCAN": -23.0, "PBEsol": -24.7}, "core's_part_of_a_in_HSE06_MHz": 2.02, "axial_b_MHz": {"HSE06": -3.2, "DD-PBE0": -3.25, "r²SCAN": -3.39, "PBEsol": -2.67}, "principal_values_in_HSE06_MHz": [-28.3, -18.9, -18.5], "axis_of_b_in_HSE06": "0.04 0.00 1.00", "quadrupole_coupling_eQVzz/h_MHz": {"HSE06": -2.45, "DD-PBE0": -2.45, "r²SCAN": -2.4, "PBEsol": -2.36}, "η_in_HSE06": 0.9}, {"nucleus": "⁶⁹Ga", "count": 2, "place_Å": "3.21 -1.53 1.63", "from_the_nearest_atom_with_the_most_spin_Å": 3.53, "neighbours": "6 O at 1.92 to 2.08 Å", "spin_on_each_atom": {"HSE06": 0.002, "DD-PBE0": 0.002, "r²SCAN": 0.003, "PBEsol": 0.003}, "spin_in_its_sphere_in_HSE06": {"s": 0.001, "p": 0.001, "d": 0.001}, "isotropic_a_MHz": {"HSE06": 24.1, "DD-PBE0": 23.3, "r²SCAN": 28.4, "PBEsol": 41.3}, "axial_b_MHz": {"HSE06": 1.08, "DD-PBE0": 1.09, "r²SCAN": 1.1, "PBEsol": 1.13}, "principal_values_in_HSE06_MHz": [26.2, 23.2, 22.8], "axis_of_b_in_HSE06": "0.99 0.12 -0.11", "quadrupole_coupling_eQVzz/h_MHz": {"HSE06": 12.5, "DD-PBE0": 12.6, "r²SCAN": 12.0, "PBEsol": 11.9}, "η_in_HSE06": 0.31}, {"nucleus": "¹⁷O", "count": 2, "place_Å": "2.08 -1.51 -1.55", "from_the_nearest_atom_with_the_most_spin_Å": 3.37, "neighbours": "3 Ga at 1.85 to 1.90 Å", "spin_on_each_atom": {"HSE06": 0.024, "DD-PBE0": 0.024, "r²SCAN": 0.024, "PBEsol": 0.023}, "spin_in_its_sphere_in_HSE06": {"s": 0.002, "p": 0.013}, "isotropic_a_MHz": {"HSE06": -17.3, "DD-PBE0": -17.3, "r²SCAN": -18.0, "PBEsol": -17.8}, "core's_part_of_a_in_HSE06_MHz": 2.02, "axial_b_MHz": {"HSE06": -3.03, "DD-PBE0": -3.08, "r²SCAN": -3.27, "PBEsol": -2.65}, "principal_values_in_HSE06_MHz": [-23.3, -14.3, -14.2], "axis_of_b_in_HSE06": "0.80 -0.43 -0.42", "quadrupole_coupling_eQVzz/h_MHz": {"HSE06": 6.97, "DD-PBE0": 6.95, "r²SCAN": 6.82, "PBEsol": 6.87}, "η_in_HSE06": 0.21}, {"nucleus": "¹⁷O", "count": 2, "place_Å": "-2.50 -1.49 0.48", "from_the_nearest_atom_with_the_most_spin_Å": 3.05, "neighbours": "3 Ga at 1.84 to 1.97 Å", "spin_on_each_atom": {"HSE06": 0.029, "DD-PBE0": 0.029, "r²SCAN": 0.031, "PBEsol": 0.032}, "spin_in_its_sphere_in_HSE06": {"s": 0.002, "p": 0.017}, "isotropic_a_MHz": {"HSE06": -16.4, "DD-PBE0": -16.4, "r²SCAN": -18.2, "PBEsol": -17.9}, "core's_part_of_a_in_HSE06_MHz": 2.55, "axial_b_MHz": {"HSE06": -3.46, "DD-PBE0": -3.49, "r²SCAN": -3.92, "PBEsol": -3.68}, "principal_values_in_HSE06_MHz": [-23.3, -13.0, -12.9], "axis_of_b_in_HSE06": "0.90 0.36 -0.25", "quadrupole_coupling_eQVzz/h_MHz": {"HSE06": 4.23, "DD-PBE0": 4.22, "r²SCAN": 4.04, "PBEsol": 4.02}, "η_in_HSE06": 0.55}], "agreement_between_methods": {"about": "Each is against HSE06. The overlap is 1 − Σ|s − s′|/Σ(|s| + |s′|) over all atoms, and is 1 where their spins are the same. The counts and the mean are over the shells above that have a principal value of 5 MHz or more in HSE06, and the mean is of the changes' sizes, in the principal value whose axis lies nearest to that of HSE06's largest. DD-PBE0 has nearly HSE06's share of exact exchange in this host, so their agreement is little test.", "DD-PBE0": {"overlap_of_the_atoms'_spins": 1.0, "shells_with_the_same_sign_of_a": "8 of 8", "same_strongest_shell": true, "mean_change_in_the_largest_principal_value_percent": 1}, "r²SCAN": {"overlap_of_the_atoms'_spins": 0.97, "shells_with_the_same_sign_of_a": "8 of 8", "same_strongest_shell": true, "mean_change_in_the_largest_principal_value_percent": 9}, "PBEsol": {"overlap_of_the_atoms'_spins": 0.9, "shells_with_the_same_sign_of_a": "8 of 8", "same_strongest_shell": true, "mean_change_in_the_largest_principal_value_percent": 27}}, "host_crystal": {"space_group": "C2/m", "primitive_cell_Å": ["0.0000 3.0398 0.0000", "-1.3888 0.0000 5.6410", "6.1283 -1.5199 0.0022"], "supercell_matrix": [[-2, -2, -1], [-4, 1, 0], [1, -1, -2]], "nearest_image_Å": 12.6}, "run_times": ["a rough start in PBEsol or PBEsol+U, an HSE06 relaxation, and the couplings in HSE06 and then in the three other methods, in VASP (169 atoms): 7,128 s on 32 vCPUs (AMD EPYC)."]}